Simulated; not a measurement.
{"formula": "CsBiCuCl6", "space_group": "C2", "property": "magnetic ordering temperature, exchange couplings and magnons", "method": {"name": "r²SCAN+U+rVV10 (U = 3 eV on Cu) fit to collinear orders' energies, with a classical Monte Carlo", "program": "The DFT code and UppASD 6.0.2", "known_error": "Our tests had too few crystals with such spins to give its error."}, "notes": ["These values belong to the calculated collinear order, which may well not be the real one, and another order would have others.", "The couplings are from the energies of collinear orders, with the relaxed crystal held. 12 runs were made, in cells of up to 36 atoms. The k-meshes have 12 to 24 points.", "The Curie–Weiss temperature is much rougher than an ordering temperature, and can have the wrong sign where couplings compete.", "With the same couplings, quantum spins S would have mean-field and Curie–Weiss temperatures (S + 1)/S times as large as these classical ones.", "With a U the couplings and magnons may still be too strong. Classical spins order too low, which can hide that in the temperature.", "The values leave out spin–orbit coupling.", "The remaining notes are on the crystal's structure and ground state.", "In our tests on five chlorides and bromides, the gap in r²SCAN with a U was up to 1.5 eV too narrow.", "r²SCAN+U+rVV10 can choose the wrong magnetic order, or give one to a crystal that really has none.", "Where Cu is beyond divalent, the gap and the moments can be false: r²SCAN with a U gave both to LaCuO₃, whose films are paramagnetic metals (Wang et al., arXiv:2504.07369, 2025)."], "caution": "Some of these results are doubtful; see the notes after them.", "structure": {"cell": {"a": 7.01, "b": 11.065, "c": 7.689, "beta": 95.78}, "sites": [["Cs", "2a", 0, 0, 0], ["Bi", "2b", 0, 0.6474, 0.5], ["Cu", "2b", 0, 0.2986, 0.5], ["Cl", "4c", 0.1339, 0.443, 0.6871], ["Cl", "4c", 0.1971, 0.7846, 0.7334], ["Cl", "4c", 0.1713, 0.1525, 0.6644]], "relaxed_in": "r²SCAN+U+rVV10 (U = 3 eV on Cu)", "starting_structure": "a calculated one from the Alexandria database"}, "values": {"curie_temperature_K": null}, "ground_state": {"method": "r²SCAN+U+rVV10", "program": "dft", "energy_above_hull_meV_per_atom": 62, "magnetic_order": "ferromagnetic", "kind_of_order_is_decided_in_this_method": false}, "notes_on_the_results": {"notes": ["The fit is too poor for any of the figures below to be given as a value. Such a misfit comes from couplings of more than two spins, from orbitals that are filled differently in different orders, or from longer couplings than could be fitted.", "They are fitted to E = −Σ J e·e over pairs of unit vectors, so a positive J favours parallel spins. There are 3 couplings, out to 7.7 Å, which take in those of longer bonds. Of the couplings, 2 are too small to tell from none, and taken as none. The fit misses the energies by 0.09 meV per spin, where those energies span 0.30 meV per spin. The spins are Cu 1.0 μB, by the orders' net moments.", "The chief couplings in meV, each with the first atom's number of such neighbours: Cu–Cu −0.08 (2 at 7.69 Å).", "All of one atom's couplings add up to: Cu −0.15 meV.", "Cooled in UppASD, the model ends in a spiral or canted state, 0.15 meV per spin below this order. In that state the Cu–Cu pairs at 7.69 Å that are parallel in this order have a mean cosine of −1.00. The gain is under twice what the fit misses its own energies by, so it doesn't show which state is really lower.", "In a classical Monte Carlo (UppASD) it is disordered even at a twenty-fifth of the 0.59 K of mean field, so no ordering temperature or magnons are given. Its couplings of over a twentieth of the strongest join the spins only into chains. The Curie–Weiss temperature is −0.59 K for these classical spins.", "The remaining notes are on the crystal's structure and ground state.", "The magnetic order is undecided, since the lowest states are too close to rank with confidence.", "The gap depends on the order: in r²SCAN+U+rVV10 and on the same k-points, another state, with opposed spins and no net moment, has a gap that is 0.06 eV wider."]}, "run_times": {"this_property": ["r²SCAN+U+rVV10 single point, 12 runs (spin-polarised): from 11 s (18 atoms, 16 k-points) to 40 s (18 atoms, 24 k-points) on 16 vCPUs, summing to 4.6 min.", "UppASD, classical Heisenberg Monte Carlo temperature scan with the model's ground state (1 spin and 1 coupling per cell, supercells of some thousands of spins): 14 s on 16 vCPUs (AMD EPYC).", "Together these used 78 vCPU-minutes."]}}